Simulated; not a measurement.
{"formula": "Ta3NbCo2", "space_group": "Fmm2", "property": "Bader charges", "method": {"name": "r²SCAN, with Bader's analysis of the density", "program": "our DFT code", "known_error": "In our tests on over 100 crystals, our DFT code's and VASP's mean charges of an element differed by 0.01 e in the median, and by about 0.3 e at most, in perchlorates, where our DFT code's match a calculation with all the electrons."}, "notes": ["A Bader charge is not an oxidation state: in a salt it's usually smaller, and in an alloy it also counts how the atoms share the space.", "Our own script averages the atoms' charges, and gives any maximum of the density on a bond between two like atoms of a non-metal or metalloid to those atoms.", "Electrons between the atoms, as in an electride, count as an atom's unless the density has a maximum there.", "The values leave out spin–orbit coupling.", "The remaining notes are on the crystal's structure and ground state.", "r²SCAN puts the magnetic metals Cr, Fe and Co too low in energy beside many of their compounds, so one that has been made can seem unstable, most of all where that element is among its competing phases."], "structure": {"cell": {"a": 4.975, "b": 8.653, "c": 8.54}, "sites": [["Ta", "4a", 0, 0, 0], ["Ta", "8c", 0, 0.161, 0.3394], ["Nb", "4a", 0, 0, 0.6785], ["Co", "8b", 0.25, 0.25, 0.089]], "relaxed_in": "r²SCAN", "starting_structure": "a calculated one, made by putting other elements into a structure from the Materials Project or the Crystallography Open Database and relaxing it with the learned potential PET-OMat"}, "values": {"mean_charges_e": {"Ta": 0.62, "Nb": 0.71, "Co": -1.28}, "mean_basin_volumes_Å3": {"Ta": 16.1, "Nb": 15.1, "Co": 14.2}}, "ground_state": {"method": "r²SCAN", "program": "our DFT code", "energy_above_hull_meV_per_atom": 1, "magnetic_order": "none"}, "run_times": {"this_property": ["Our DFT code, r²SCAN single point with Bader charges (6 atoms, 10×10×10 k-mesh): 47 s on 4 vCPUs (AMD EPYC)."]}}